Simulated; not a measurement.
{"material": "amorphous Sn₆₄Ga₂₇Zn₉ oxide", "nominal_atomic_percent": {"Ga": 9.73, "O": 63.96, "Sn": 23.06, "Zn": 3.24}, "how_its_cells_were_made": "The learned potential PET-MAD-S 1.6 cooled 6 melts of about 101 atoms (starting temperature 3300 to 3800 K) at 73 to 84 K/ps, with its pressure corrected to DFT's, to 45% of their starting temperature, and then to 300 K in a few ps. VASP, in r²SCAN+rVV10 without spin, then relaxed each glass's atoms and volume at 0 K. Springs kept the hot anions from pairing. So fast a quench leaves more disorder than a real glass has, and the composition may really crystallise or unmix.", "cell": "Number 6 of 6. One cell's values scatter about the glass's.", "atoms_in_the_cell": {"Ga": 10, "O": 66, "Sn": 24, "Zn": 3}, "structure": {"method": "A learned potential's quench, last relaxed in r²SCAN+rVV10 by our DFT code.", "cubic_cell_side_angstrom": 10.829, "positions_angstrom": {"Ga": [[8.6, 9.28, 3.92], [8.15, 6.99, 8.19], [2.01, 5.77, 5.32], [5.64, 4.94, 9.71], [0.18, 4.82, 1.75], [0.26, 7.76, 3.18], [0.54, 10.37, 10.68], [7.42, 3.29, 4.21], [4.0, 7.88, 10.51], [0.19, 6.67, 7.43]], "O": [[7.54, 2.0, 7.03], [8.63, 2.64, 10.09], [4.32, 0.28, 4.19], [2.15, 10.19, 0.95], [5.15, 10.62, 7.03], [7.17, 4.36, 2.76], [4.1, 8.5, 3.16], [7.93, 7.34, 10.03], [10.05, 0.23, 9.38], [3.35, 4.72, 2.58], [6.17, 4.19, 5.34], [4.5, 9.6, 9.81], [6.08, 3.67, 8.46], [6.84, 0.35, 9.34], [5.02, 6.63, 9.2], [10.81, 8.56, 10.53], [4.58, 0.04, 1.57], [2.85, 2.21, 0.85], [0.92, 2.83, 9.63], [0.42, 5.23, 6.27], [3.76, 5.39, 6.01], [4.29, 4.56, 0.08], [7.87, 9.98, 5.63], [4.6, 2.25, 6.54], [2.06, 1.77, 6.91], [6.92, 6.09, 6.94], [1.86, 1.06, 3.35], [1.55, 4.98, 0.44], [5.62, 8.02, 0.65], [1.86, 7.15, 6.71], [1.33, 9.3, 3.52], [8.67, 4.07, 5.38], [9.64, 4.6, 0.49], [5.29, 6.19, 3.21], [8.62, 5.04, 8.44], [0.75, 3.18, 2.43], [4.21, 1.84, 9.42], [9.62, 7.72, 7.46], [2.56, 7.6, 9.26], [0.28, 5.85, 9.12], [9.79, 10.76, 4.11], [10.12, 8.18, 4.82], [10.38, 2.03, 4.89], [6.95, 9.86, 2.99], [1.62, 6.59, 3.76], [4.91, 2.66, 2.81], [1.8, 0.19, 9.4], [10.78, 6.76, 1.49], [10.4, 0.06, 6.73], [6.69, 7.81, 4.7], [1.96, 3.8, 4.79], [10.25, 0.58, 1.07], [7.2, 1.5, 4.35], [3.02, 4.62, 8.43], [7.73, 7.15, 2.11], [7.99, 9.69, 0.33], [2.78, 7.42, 0.97], [6.69, 4.69, 0.41], [2.31, 9.9, 6.04], [10.15, 2.83, 7.61], [10.18, 5.21, 3.46], [9.03, 2.68, 2.72], [7.12, 1.56, 1.18], [4.71, 7.7, 6.43], [7.0, 8.59, 8.06], [9.66, 8.83, 2.42]], "Sn": [[0.54, 1.3, 8.16], [1.21, 6.9, 10.62], [2.67, 3.62, 10.22], [0.49, 9.73, 5.35], [5.6, 6.12, 5.34], [5.99, 8.1, 2.64], [8.5, 0.71, 10.56], [7.49, 4.12, 7.05], [3.52, 0.6, 6.06], [5.76, 1.59, 8.11], [8.11, 3.4, 1.08], [3.5, 6.6, 7.78], [3.48, 0.43, 10.64], [5.23, 4.51, 1.93], [6.21, 9.07, 6.32], [10.67, 3.93, 4.96], [8.8, 0.96, 5.77], [9.08, 7.97, 0.72], [5.97, 0.85, 2.81], [6.51, 9.12, 9.91], [2.7, 2.87, 2.88], [3.01, 10.16, 2.82], [10.1, 4.0, 9.31], [10.59, 1.4, 2.86]], "Zn": [[8.46, 5.84, 3.18], [3.2, 6.74, 2.71], [3.1, 3.49, 6.8]]}}, "density": {"method": "The volume that VASP's r²SCAN+rVV10 gave after the learned potential's quench.", "known_error": "It was 4% from the measured density (root mean square) in 45 oxide glasses and dense films.", "g_per_cm3": 6.27}, "thermal_conductivity": {"method": "Calculated by the harmonic theory of Allen and Feldman, in r²SCAN+rVV10 without spin, by our plane-wave PAW DFT code. That relaxed the cell's atoms again at its volume, to 0.003 eV/Å, and found its force constants by perturbation theory, at 500 eV and Γ. They were interpolated to 4×4×4 wavevectors, with the long-ranged forces of the Born charges. A mode's diffusivity sums its couplings to the others by the heat flux, and we gave that sum's delta function a Gaussian's standard deviation of 1.1 meV, which is four spacings of the lower half of the modes. The modes have Bose–Einstein statistics, and the structure is frozen at every temperature. Anharmonicity, the long free paths of sound waves, any electrons' heat and a film's interfaces are left out.", "known_error": "It usually reads low, and it failed its check on films. For about 55 bulk oxide glasses at room temperature, it gave a median 0.8 of the measured value, and 0.65 to 1.1 for eight in ten. About a quarter of those were measured as diffusivities, which we multiplied by our own heat capacities. For 19 oxide and nitride films the median was 0.8 too, but that range was 0.5 to 1.6, and it predicted the changes between one laboratory's films no better than assuming none. In–Zn and In–Ga–Zn oxides read 0.45 to 0.75, and no oxide of Hf or Zr could be checked. Other temperatures are nearly unchecked, and the cold values can be much lower still, as Si₃N₄'s was at 100 K.", "at_300_k_w_per_m_k": 0.836, "along_x_y_and_z_at_300_k_w_per_m_k": [0.9, 0.826, 0.781], "by_temperature_w_per_m_k": {"100 K": 0.434, "150 K": 0.592, "200 K": 0.703, "250 K": 0.781, "300 K": 0.836, "400 K": 0.904, "500 K": 0.941, "600 K": 0.963}}, "dielectric_response": {"method": "Perturbation theory in r²SCAN+rVV10 by our DFT code, on a shifted 2×2×2 mesh, with the ions' part from the harmonic modes at Γ. One soft mode can dominate that part in a cell.", "known_error": "These weren't themselves checked against measurements. In 356 oxide cells both constants were a median 2% above those of a method in VASP, whose static constant erred by about 25% against measured oxides. That one was 1.6 to 1.8 times too high for five of nine films with much La or Zr, and only 0.4 to 0.6 of the four highest measured constants, those of Nb₂O₅, SrTa₂O₆, LaLuO₃ and a bismuth borate.", "electronic_dielectric_constant": 4.19, "static_dielectric_constant": 12.8, "mean_born_charges_e": {"Ga": 3.05, "O": -2.06, "Sn": 4.11, "Zn": 2.18}}, "run_times": ["r²SCAN+rVV10 relaxation, perturbation theory with a field and Allen–Feldman sums in our DFT code (103 atoms): 703 s on 16 vCPUs (AMD EPYC)."]}